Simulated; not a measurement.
{"formula": "TaWMo", "space_group": "P3m1", "property": "relaxed structure and formation energy", "method": {"name": "r²SCAN", "program": "dft", "known_error": "On alloys and other crystals with few anions or none in our tests, it missed measured formation enthalpies by 0.05 eV per atom and volumes by 1.5% on average. Its competing phases and elements may have used any of our builds. Put on one zero, their energies agreed within 0.13 meV per atom in nine of ten, but about one magnetic run in fifty ended in another state."}, "notes": ["A learned potential took the relaxation's first steps, and DFT finished it. No distortion of lower symmetry was looked for, except any that an order of spins or orbitals brings, so the crystal may be unstable against one.", "The values with spin–orbit coupling rest on a further run, with no atom moved. All the others leave it out.", "The hull is built from a list of measured and predicted phases of these elements, in the same method. Most of those were relaxed by a learned potential and then loosely by DFT, which in a few left the potential's cell as it was.", "In our tests the cohesive energies of 22 transition metals missed by 0.4 eV per atom on average, and a compound carries its elements' errors in proportion.", "The states at the Fermi level are averaged over about 0.1 eV.", "The formation energy is relative to bcc Ta, bcc W and bcc Mo."], "structure": {"cell": {"a": 4.51, "c": 2.791}, "sites": [["Ta", "1a", 0, 0, 0], ["W", "1b", "1/3", "2/3", 0.3532], ["Mo", "1c", "2/3", "1/3", 0.668]], "relaxed_in": "r²SCAN", "before_relaxation": {"source": "a calculated one from the Alexandria database", "space_group": "P3m1", "cell": {"a": 4.524, "c": 2.812}, "sites": [["Ta", "1a", 0, 0, 0], ["W", "1b", "1/3", "2/3", 0.3524], ["Mo", "1c", "2/3", "1/3", 0.6689]]}}, "values": {"formation_energy_eV_per_atom": -0.101, "energy_above_hull_meV_per_atom": 61, "cohesive_energy_eV_per_atom": 7.29, "band_gap_eV": 0.0, "states_at_fermi_level_per_eV_per_atom": 0.43, "unenhanced_sommerfeld_coefficient_mJ_per_K2_per_mol_of_atoms": 1.01, "density_g_per_cm3": 15.56, "volume_Å3_per_atom": 16.38, "magnetic_order": "none", "formation_energy_with_spin_orbit_eV_per_atom": -0.101, "band_gap_with_spin_orbit_eV": 0.0, "states_at_fermi_level_with_spin_orbit_per_eV_per_atom": 0.42, "dimensions_of_bonding": 3, "is_polar": true, "nearest_neighbours_Å": {"W–Mo": 2.75, "Ta–Mo": 2.76}, "neighbours": {"Ta": "6 Mo (3 at 2.76 and 3 at 3.20 Å), 6 W (3 at 2.78 and 3 at 3.17 Å) and 2 Ta at 2.79 Å", "W": "6 Mo (3 at 2.75 and 3 at 3.23 Å), 6 Ta (3 at 2.78 and 3 at 3.17 Å) and 2 W at 2.79 Å", "Mo": "6 W (3 at 2.75 and 3 at 3.23 Å), 6 Ta (3 at 2.76 and 3 at 3.20 Å) and 2 Mo at 2.79 Å"}, "lowest_mixture_of_other_formulas": [{"formula": "Ta3W2Mo3", "space_group": "Immm", "share_of_atoms": 0.774, "formation_energy_eV_per_atom": -0.181, "structure_is_by_analogy": true}, {"formula": "TaW5", "space_group": "Cmmm", "share_of_atoms": 0.129, "formation_energy_eV_per_atom": -0.076, "structure_is_from": "Alexandria"}, {"formula": "Ta2W3Mo4", "space_group": "P-3m1", "share_of_atoms": 0.097, "formation_energy_eV_per_atom": -0.131, "structure_is_from": "Alexandria"}], "energy_above_that_mixture_meV_per_atom": 61}, "notes_on_the_results": {"notes": ["Another structure of this formula, one from Alexandria in space group I4mm, lies 54 meV per atom below the crystal. That structure has a formation energy of −0.155 eV per atom and 16.4 Å³ per atom, and is listed with 3 atoms in its primitive cell. On its own mesh of k-points, that structure's gap is zero in r²SCAN.", "No lower state came from starting with parallel or opposed spins."]}, "run_times": {"relaxation_and_ground_state": ["The learned potential PET-MAD, first guess at the structure, which DFT may not use (3 atoms): 14 s on 4 vCPUs (Intel Xeon).", "r²SCAN single point, 10 runs: from 5 s (3 atoms, 200 k-points, spin-polarised) to 37 s (6 atoms, 512 k-points, spin-polarised, light settings) on 4 vCPUs (Intel Xeon), summing to 2.4 min.", "r²SCAN relaxation (3 atoms, 832 k-points, 7 steps): 14 s on 4 vCPUs (Intel Xeon).", "r²SCAN relaxation (3 atoms, 4,608 k-points, 6 steps): 11 s on 16 vCPUs (Intel Xeon).", "r²SCAN single point with band energies (3 atoms, 1,050 k-points, bands at 449 k-points): 17 s on 4 vCPUs (Intel Xeon).", "r²SCAN single point with density of states (3 atoms, 3,087 k-points): 17 s on 4 vCPUs (Intel Xeon).", "r²SCAN+SOC single point with density of states (3 atoms, 3,087 k-points): 17 s on 16 vCPUs (Intel Xeon).", "Together these used 21 vCPU-minutes."]}}